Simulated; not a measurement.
{"property": "binding of a point defect to a dislocation", "host": "AlN", "host_structure": "wurtzite", "dislocation": "threading edge (a-type) dislocation", "burgers_vector": "1/3⟨11-20⟩, 3.11 Å long", "line": "[0001]", "glide_plane": "{1-100}", "form": "4 ring (rings as seen along the line)", "defect": "C in place of Al", "series": ["Substitutes for Al, and its vacancy, at the threading edge (a-type) dislocation (4 ring) in AlN, by defect", "C in place of Al at the dislocations of AlN, by dislocation"], "definition": "The defect's energy in the perfect crystal less that at its best place found at the core, each over the same cell without it, so that a positive value means attraction. The defect is defined by the atoms added and removed, and may take any shape. The main value has the Fermi level at the middle of each method's own gap, and on each side the charge that HSE06 makes stable there, among those found. The cores' own bands keep their filling.", "cell": "A periodic cell of 680 atoms, 10.0 Å long along the line, has two straight dislocations of opposite sign. Each lies 18 Å from the nearest other, and the cell was strained to cancel its mean stress, except along the line. One dislocation takes the defect.", "method": "Plane-wave PAW DFT in our DFT code, at 0 K, with no vibrations or spin–orbit coupling. Every run has a cutoff of 330 eV (the middle of its fade, and below the program's default for many elements) and Gaussian smearing of 0.01 eV. r²SCAN relaxed the structures, at its own lattice. The values in HSE06 and a dielectric-dependent r²SCAN hybrid (23.6% exact exchange, which is 1/ε∞ in r²SCAN) are single points on those. Each supercell's energy follows our DFT code's search for lower electronic states, magnetic ones included. The reference is a perfect supercell of 672 atoms with the same length along the line. Forces are under 0.02 eV/Å, at the k-point (¼, ¼, ¼). Charged cells have Kumagai and Oba's correction, with r²SCAN's static permittivity (a mean of 8.2), and the two cells are aligned by the potential at the atoms farthest from the cores. A charge counts only where our own test finds its carriers bound to the defect, and not spread through the cell or along a core. A carrier that only a hybrid's own relaxation would trap is missed.", "search": "At the core the learned potential PET-MAD made 63 relaxations, from unlike sites and from random leaps. At each charge of the main search another learned potential relaxed 43 starts. DFT relaxed 15 structures: the lowest of those and some sites picked for their strain or bonding, and at other charges its own lowest and some with a bond opened. The perfect crystal was searched likewise, with 21 in DFT.", "known_errors": "This kind of calculation missed its small check against measurements. In Si, r²SCAN binds neutral O 44% and neutral B 90% more strongly than measured, and neutral Au 53% more weakly, though measurements average over sites. A weaker check of sites, mostly against images of nitride alloys, passed with 9 of 10: in eight cases in GaN, AlN and diamond (four from one experiment) r²SCAN puts the solute on the observed side of the core, as its size alone would, and in GaN it picks the dislocation that gathers more Al, but not the one that gathers more Mg. Binding energies in other hosts, and the charge levels, are unchecked. In 15 repeats, a cell with 1.8 times the atoms changed r²SCAN's binding by 0.025 eV (3%) on average, and by up to 0.08 eV (20%) for a charged dopant in GaAs. In 5, a longer line changed it by 0.016 eV (1%) on average. In 29 random cases, two searches from different seeds, one twice as wide and neither with exchanges of atoms, gave main values within 0.05 eV in 25. For a vacancy and an interstitial in SiC they differed by 0.6 and 0.7 eV (19 and 66%). In 6 cases the energy at some charge differed by over 0.1 eV, so the other charges and the levels are less sure. On 67 bindings in 14 semiconductors, r²SCAN in VASP differed by 0.024 eV (2%) on average, and at most by 0.18 eV (43%), for Cu in InP. That leaves out five in which VASP ended in another spin state, and those in which it gave no value. In 58 tests of r²SCAN, PBEsol and RPBE on small cells, these settings gave forces within 0.5% of those at 600 eV with the default cores.", "doubts": ["Some of these results are doubtful; see the notes after them."], "charge": {"at_the_core": 1, "in_the_perfect_crystal": 1}, "binding_energy_eV": {"r²SCAN": 5.33, "HSE06": 5.22, "dielectric-dependent r²SCAN hybrid": 5.27}, "agreement": "All find attraction. They span 0.11 eV, or 2% of their mean size.", "by_charge": {"+1": {"r²SCAN at the core": "3 N at 1.31–1.40 Å, 0.0 μB", "r²SCAN in the perfect crystal": "4 N at 1.57–1.58 Å, 0.0 μB", "binding_eV": {"r²SCAN": 5.33, "HSE06": 5.22}}, "0": {"r²SCAN at the core": "3 N at 1.30–1.40 Å, 1.0 μB", "r²SCAN in the perfect crystal": "3 N at 1.48–1.50 Å, 1.0 μB", "binding_eV": {"r²SCAN": 5.74, "HSE06": 5.76}}, "−1": {"r²SCAN at the core": "2 N at 1.30–1.48 Å, 0.0 μB, but not stable while the clean core is neutral, so the core itself may hold these carriers", "r²SCAN in the perfect crystal": "3 N at 1.58–1.59 Å, 0.0 μB"}, "−2": {"r²SCAN at the core": "2 N at 1.31–1.48 Å, 1.0 μB, but not stable while the clean core is neutral, so the core itself may hold these carriers", "r²SCAN in the perfect crystal": "2 N at 1.54 Å, 1.0 μB"}, "−3": {"r²SCAN at the core": "not calculated", "r²SCAN in the perfect crystal": "1 N + 1 Al at 1.30–1.88 Å, 0.0 μB"}}, "charge_levels": {"about": "Transitions between the charges that count, in eV above the perfect crystal's valence edge, so with no shallow, hydrogen-like ones. HSE06 has only the charges that r²SCAN makes stable in or near its gap, at the core or in the crystal. The core's are given only within the window in which the clean core stays neutral, as judged by the clean array's bands and by opening a bond to trap two carriers, with like trials of one. Here it's narrowed by a deeper trap, which separate runs found by relaxing a guest's charged form without the guest.", "r²SCAN": {"crystal's_gap": 4.91, "in_the_perfect_crystal": {"+1/0": 3.25, "0/−1": 3.44, "−1/−2": 4.46, "−2/−3": 4.5}, "window": [0.56, 3.09], "at_the_core": {"+1/0": 2.83}, "binding_eV_with_the_Fermi_level_at_the_window's_ends": [5.33, 5.59]}, "HSE06": {"crystal's_gap": 5.59, "in_the_perfect_crystal": {"+1/0": 3.95, "0/−1": 3.99, "−1/−3": 5.12}, "window": [0.63, 3.72], "at_the_core": {"+1/0": 3.41}, "binding_eV_with_the_Fermi_level_at_the_window's_ends": [5.22, 5.53]}}, "by_place": {"about": "r²SCAN's binding at each unlike place that it relaxed, with the charge +1 there and in the perfect crystal. It leaves out 1 where the defect didn't hold that charge or the other dislocation changed, which may be lower. ", "columns": ["x from the core's middle (Å)", "y", "the clean site's volume (% over the crystal's)", "nearest atoms", "binding (eV)"], "rows": [[1.5, -2.1, -0.8, "3 N at 1.31–1.40 Å", 5.33], [-2.7, 1.9, 12.4, "3 N at 1.32–1.47 Å", 3.37], [0.0, -2.4, -8.9, "4 N at 1.48–1.57 Å", 2.75], [13.2, -0.8, -1.1, "4 N at 1.57–1.58 Å", 0.23, "between the dislocations"]]}, "structures_in_r²SCAN": {"about": "Of the main states. Atoms are given in Å from the guest, with z along the line, and at the core y normal to {1-100}. The crystal's nearest neighbours are 1.89 Å apart. A Löwdin charge depends on its basis, and suits only a comparison of the two places.", "clean_core": {"period_ang": 4.98, "in_4.98_ang_of_line": {"rings_of_3_4_5_or_7_atoms": {"4": 2}, "atoms_without_their_four_usual_neighbours": {"Al bonded to 5 N": 1, "N bonded to 5 Al": 1}}, "shortest_and_longest_bonds_ang": {"Al–N": [1.82, 2.23]}, "least_and_greatest_bond_angle_deg": [71, 149]}, "at_the_core": {"ang_from_the_core's_middle": 2.6, "side": "the extra half-plane's (compressed)", "clean_site's_Voronoi_volume_percent_over_the_crystal's": -0.8, "clean_site's_neighbours": {"N": 4}, "electron's_potential_energy_at_the_clean_site_over_the_far_atoms'_eV": -0.41, "nearest_atoms": "3 N at 1.31–1.40 Å", "ang_off_its_site": 0.79, "host_atoms_that_moved_over_0.3_bonds": 1, "Lowdin_charge_e": 0.44, "moment_added_to_the_cell_muB": 0.0, "charge_correction_eV": 0.06, "atoms": ["C 0.00 0.00 0.00", "N 0.00 0.27 1.28", "N 1.20 -0.24 -0.67", "N -1.20 -0.27 -0.67", "Al 1.44 -2.07 -0.07", "Al -1.45 -2.09 -0.07", "Al -2.50 0.98 -0.07", "Al 2.51 1.01 -0.07", "Al 1.43 -0.26 2.33", "Al -1.43 -0.30 2.33", "Al 1.36 -0.18 -2.61", "Al -1.37 -0.22 -2.60", "N 1.44 -2.02 1.78", "N 0.00 -2.99 -0.71", "N -1.46 -2.05 1.77", "N -2.60 0.98 1.80", "N -1.84 2.68 -0.67", "N 2.61 1.02 1.80", "N -0.02 0.73 -3.27", "N 1.90 2.72 -0.66"]}, "in_the_perfect_crystal": {"nearest_atoms": "4 N at 1.57–1.58 Å", "ang_off_its_site": 0.02, "host_atoms_that_moved_over_0.3_bonds": 0, "Lowdin_charge_e": 0.46, "moment_added_to_the_cell_muB": 0.0, "charge_correction_eV": 0.06, "atoms": ["C 0.00 0.00 0.00", "N 0.00 0.00 1.57", "N 0.00 1.49 -0.52", "N -1.29 -0.74 -0.52", "N 1.29 -0.74 -0.52", "Al 0.00 1.79 2.40", "Al -1.55 -0.90 2.40", "Al 1.55 -0.90 2.40", "Al 0.00 1.73 -2.50", "Al -1.50 -0.87 -2.50", "Al 1.50 -0.87 -2.50", "Al -1.56 2.63 -0.01", "Al 1.56 2.63 -0.01", "Al -1.49 -2.66 -0.01", "Al -3.05 0.04 -0.01", "Al 1.49 -2.66 -0.01", "Al 3.06 0.04 -0.01", "N 0.00 0.00 -3.16"]}}, "notes_on_the_results": {"doubts": ["At the main charge, a state 0.28 eV lower in r²SCAN was set aside, as the other dislocation's bonds had changed in it.", "With the guest replaced by Al again, the dislocation relaxed up to 0.08 eV below the clean cell in r²SCAN. In every method such a fall is taken off the binding of each state whose core has changed in that way, which for the main one is 0.08 eV in r²SCAN, 0.13 eV in HSE06 and 0.46 eV in the dielectric-dependent r²SCAN hybrid. A state that is only about halfway there is unsure by the whole fall, and a level includes any difference between its two charges' falls.", "Atoms over two bonds from the defect moved by up to 0.5 Å, so the core has shifted or been rebuilt, and the value holds for one defect in each 10 Å of line."]}, "run_times": ["r²SCAN relaxation of the host alone in the dipole's cell, with a search for lower electronic states, in our DFT code (680 atoms): 462 s on 16 vCPUs (AMD EPYC).", "a search of a defect's sites and shapes, with the learned potential PET-MAD, 2 runs (672 to 680 atoms): 214 to 278 s each on 16 vCPUs (AMD EPYC).", "r²SCAN relaxation of the defect in the dipole's cell, with a search for lower electronic states, in our DFT code, 15 runs (680 atoms): 23 to 79 s each on one H100.", "relaxations with a learned potential, and not DFT, 9 runs (672 to 680 atoms): 6 to 24 s each on one shared H100.", "r²SCAN relaxation of the host after the guest has left, in the dipole's cell, with a search for lower electronic states, in our DFT code, 6 runs (680 atoms): 26 to 35 s each on one H100.", "HSE06 single point of the defect in the dipole's cell, with a search for lower electronic states, in our DFT code, 3 runs (680 atoms): 40 s each on one H100.", "HSE06 single point of the host alone in the dipole's cell, with a search for lower electronic states, in our DFT code (680 atoms): 38 s on one H200.", "HSE06 single point of the host after the guest has left, in the dipole's cell, with a search for lower electronic states, in our DFT code (680 atoms): 40 s on one H100.", "r²SCAN relaxation of carriers that the clean core traps, in the dipole's cell, with a search for lower electronic states, in our DFT code, 4 runs (680 atoms): 784 to 5,592 s each on 16 vCPUs (AMD EPYC, Intel Xeon).", "r²SCAN relaxation of the host after the guest has left, in the dipole's cell, with a search for lower electronic states, in our DFT code (680 atoms): 2,333 s on 16 vCPUs (Intel Xeon).", "HSE06 single point of carriers that the clean core traps, in the dipole's cell, with a search for lower electronic states, in our DFT code (680 atoms): 1,411 s on 32 vCPUs (Intel Xeon).", "HSE06 single point of the host after the guest has left, in the dipole's cell, with a search for lower electronic states, in our DFT code (680 atoms): 1,830 s on 32 vCPUs (Intel Xeon).", "dielectric-dependent r²SCAN hybrid single point of the defect in the dipole's cell, with a search for lower electronic states, in our DFT code (680 atoms): 55 s on one H100.", "dielectric-dependent r²SCAN hybrid single point of the host alone in the dipole's cell, with a search for lower electronic states, in our DFT code (680 atoms): 60 s on one H200.", "dielectric-dependent r²SCAN hybrid single point of the host after the guest has left, in the dipole's cell, with a search for lower electronic states, in our DFT code (680 atoms): 54 s on one H100.", "r²SCAN relaxation of the host alone in the perfect supercell, with a search for lower electronic states, in our DFT code (672 atoms): 371 s on 16 vCPUs (AMD EPYC).", "r²SCAN relaxation of the defect in the perfect supercell, with a search for lower electronic states, in our DFT code, 21 runs (672 atoms): 24 to 90 s each on one H100.", "HSE06 single point of the defect in the perfect supercell, with a search for lower electronic states, in our DFT code, 4 runs (672 atoms): 39 to 65 s each on one H100.", "HSE06 single point of the host alone in the perfect supercell, with a search for lower electronic states, in our DFT code (672 atoms): 45 s on one H200.", "dielectric-dependent r²SCAN hybrid single point of the defect in the perfect supercell, with a search for lower electronic states, in our DFT code (672 atoms): 52 s on one H100.", "dielectric-dependent r²SCAN hybrid single point of the host alone in the perfect supercell, with a search for lower electronic states, in our DFT code (672 atoms): 54 s on one H200."]}